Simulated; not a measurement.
{"formula": "LaScRu", "space_group": "P4/nmm", "property": "optical response and colour of a metal", "method": {"name": "r²SCAN", "program": "dft", "known_error": "In our tests on 21 metals, its reflectance near 633 nm missed the measured one by 4 percentage points in the median, but by 19 to 28 in copper, TiN and AuAl₂, and in an earlier test by 38 in VN."}, "notes": ["The spectrum is that of independent particles, without local fields or spin–orbit coupling. The free electrons' damping isn't calculated, but taken as 0.1 eV. The transitions between bands are smeared by 0.1 eV, and their lifetimes, which would smooth peaks and dips, are left out.", "A reflectance is a flat surface's at normal incidence, and the colour is that of its mirror reflection in daylight. They and ε are means over polarisations. The film is free-standing and has that mean ε, and the sunlight is AM1.5G. The sphere is far smaller than the wavelength, and a value for a range is a mean over photon energy.", "r²SCAN misplaces the f levels of La, so the transitions from or to them are unreliable.", "The lowest plasmon is taken as the first energy at which ε₁ rises through zero with an ε₂ under 2, or under 5 if that zero is sharp. The strongest peak of energy loss can lie far higher. Over 8 eV ε₁ often grazes zero, so the plasmon can be many eV wide, and another zero could have counted. Its energy hasn't been tested against measurement."], "structure": {"origin_choice": 2, "cell": {"a": 4.679, "c": 6.42}, "sites": [["La", "2c", 0.25, 0.25, 0.3858], ["Sc", "2a", 0.75, 0.25, 0], ["Ru", "2c", 0.25, 0.25, 0.7638]], "relaxed_in": "r²SCAN", "starting_structure": "a calculated one from the Alexandria database"}, "values": {"unscreened_plasma_energy_of_free_electrons_eV": 2.88, "least_unscreened_plasma_energy_over_polarisations_eV": 2.58, "polarisation_of_plasmon_and_onset": "across c", "lowest_plasmon_eV": 9.85, "interband_onset_eV": null, "reflectance_percent": {"450 nm": 50, "550 nm": 52, "633 nm": 54, "650 nm": 54}, "permittivity_at_633_nm": {"ε1": 2.3, "ε2": 26}, "interband_ε2": {"0.5 eV": 41, "0.75 eV": 42, "1 eV": 25, "1.25 eV": 16, "1.5 eV": 22, "2 eV": 25, "3 eV": 18, "5 eV": 9.1}, "colour_CIELAB": {"L*": 78, "a*": 0, "b*": 2, "C*": 2}, "sunlight_absorbed_by_an_opaque_piece_percent": 47, "daylight_through_a_10_nm_film_percent": 21, "width_of_hyperbolic_range_eV": 0.0, "absorption_of_a_small_sphere_in_water_um2_per_um3": {"400 to 700 nm": 12, "700 to 1350 nm": 5.1}, "mean_interband_ε2_from_800_to_2500_nm": 28}, "ground_state": {"method": "r²SCAN", "program": "dft", "energy_above_hull_meV_per_atom": 48, "magnetic_order": "none"}, "notes_on_the_results": {"notes": ["The free electrons' plasma energy is 2.88 eV (3.0 across c and 2.6 along c). The plasmon is given for light polarised across c, where the crystal conducts best. That polarisation's ε₁ first rises through zero at 0.68 eV, but with an ε₂ of 33 that is too damped to count as a plasmon. The lowest zero that is sharp, or has little loss, is the plasmon at 9.85 eV.", "Up to 8 eV, the mean ε₂ of the transitions between bands has a local peak of 29 at 1.8 eV. For light polarised across c, the ε₂ of the transitions between bands is already over 1 at 0.3 eV, the lowest energy that is looked at, so no onset is given. A clear window, in which it stays under 1 just above the plasmon, is looked for only where the plasmon lies under 5 eV.", "At 633 nm, by axis, ε is 6.8 + 18i across c and −6.7 + 41i along c. Depending on the polarisation, it reflects 48% across c and 67% along c, a contrast of 19 points.", "Between 0.5 and 5 eV, a small sphere of it in water absorbs with its most prominent peak at 1.15 eV, where its cross-section for each volume is 6.6 μm² per μm³ and ε is 1.0 + 14i for the polarisation that absorbs most. By 5 eV that cross-section has risen further, to 59. The sphere's plasmon needs ε₁ near −3.5 and a small ε₂.", "From 1.87 eV to 3.22 eV, ε₁ is negative for one polarisation and positive for another, and that is the widest of several such stretches. But to count as hyperbolic it has to be larger in size than ε₂ in both, and no such range is 0.05 eV wide. Within that stretch it comes nearest at 2.16 eV, where ε is 6.1 + 17i across c and −8.9 + 27i along c."]}, "run_times": {"this_property": ["r²SCAN single point with independent-particle optics (6 atoms, 567 k-points, 123 bands, k·p interpolation between the k-points): 71 s on 4 vCPUs (AMD EPYC)."]}}